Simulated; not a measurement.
{"film": "amorphous In–Ga–Zn oxide (In:Ga:Zn = 1:1:2)", "defect": "an oxygen vacancy", "method": "Plane-wave PAW DFT in VASP 6.6.1, with the potentials In_d, Ga_d_GW, Zn, O and H, at 450 eV, in a periodic amorphous cell of about 72 metal atoms, made self-consistent at the one k-point (¼, ¼, ¼). Each run begins with a rough one in PBEsol, which in a charged cell gives a BRMIX warning, as it starts from neutral atoms. Every run is a single point at a structure that r²SCAN relaxed in our DFT code, in a cell that a learned potential had quenched. A defect's structure is a minimum from a search about one site. It needn't be the lowest there, nor its charge the stable one. The cell has one defect for about 100 O, and a uniform background cancels any charge. Its O are matched to the perfect film's by the least movement, which also names any vacant site, and a distance from the defect is from the nearest of that site and its H. r²SCAN and LAK are meta-GGAs, and HSE06 is a screened hybrid. A quadrupole coupling, as NMR sees it, is C_Q = eQV_zz/h, where V_zz is the largest principal value in size of the electric field gradient at the nucleus, with the atoms at rest and no spin. η is that tensor's asymmetry, from 0 to 1, and near 1 the sign of C_Q means little. Q is 2.85783 for ²H, −25.58 for ¹⁷O, 772 for ¹¹⁵In, 107 for ⁷¹Ga and 122 for ⁶⁷Zn, in mb (Pyykkö, Mol. Phys. 116, 1328, 2018), the last good to 8%. The cores are frozen, so their polarisation is left out. The atoms described are any H, any hydroxyl's O, the nearest metal to any H on metal and, where electrons are trapped, the nearby metal or pair of metals whose spheres gain most s electrons in r²SCAN. Beside an H, those must also match the metals that hold the electrons in our DFT code. If that leaves no O or no metal, the most changed one is added, which is that within 4 Å whose 1s level the defect moves most, up or down. In, Ga and Zn count as bonded to O within 2.65, 2.35 and 2.5 Å, and to H within 2.45, 2.2 and 2.25, and H to O within 1.3.", "film's_making": "The film is modelled by 8 cubic, periodic and stoichiometric cells of 162 atoms, with no surface and no hydrogen of their own. A learned potential cooled each from a melt, at 30 K/ps from 1,900 to 700 K, at no pressure. Most compositions were cooled more slowly, but those like this one then tend to crystallise. r²SCAN relaxed the cells to zero pressure, though a cube keeps a shear stress of about 1 GPa, and aged them: it put a vacancy (neutral, and +2) or a proton at each O, or a hydride beside each metal atom, relaxed, undid that and relaxed again, and kept any form that was over 0.04 eV lower with no O–O or metal–metal bond. A wider search can still find lower ones. A sputtered or ALD film isn't made so, and its structure may differ.", "known_errors": "Against PySCF's r²SCAN with all electrons in 11 small molecules, the gradients at In, Ga and Zn were on average 10 to 12% too small with the usual potentials, and 2 to 4% with semicore ones, which free the next s and p shells. With either they were about 4% too small at O, and 3% too large at H. In four cells of amorphous InGaZnO₄, semicore potentials raised In's by 10%, Ga's by 9% and Zn's by 4%. No value here is corrected for that. In five defects' cells with the usual potentials, a cutoff of 600 eV or four k-points moved an element's in r²SCAN by under 1% on average. No larger cell was tried, and no second code has repeated a film.", "lab_check": "Against seven measured couplings of Zn, Ga and O in crystalline oxides and hydroxides, r²SCAN's median miss was 20%, which misses our bar of 15%, LAK's 20% and HSE06's 18%. r²SCAN's were 20 to 26% too small at three Ga, 43% at the one Zn, and up to 17% too large at three O. With semicore potentials, which we tried afterwards, its median miss was 18%. We found none at In or H, or in a film.", "series": "Quadrupole couplings: oxygen vacancies in amorphous In–Ga–Zn oxide (In:Ga:Zn = 1:1:2)", "cell": {"name": "cell 3, site 109", "atoms_with_no_defect": "In18 Ga18 Zn36 O90", "side_Å": 12.61, "film's_density_g/cm³": 5.67}, "charge": "0", "metals_about_the_vacant_site_in_the_perfect_film": "In2Zn2", "atoms_within_4_Å_of_the_defect_or_described_below,_by_their_numbers_in_this_cell,_xyz_in_Å": "the vacant site: 0.00 0.00 0.00; Zn 50: 1.01 -1.30 0.17; In 7: -0.22 0.78 1.51; In 16: -1.72 -0.33 -1.56; O 158: 1.71 -1.45 -1.67; O 135: -1.55 1.80 -1.52; O 157: 1.32 2.37 1.00; Zn 63: 2.29 1.80 -0.57; O 147: -3.15 -0.32 0.25; O 116: 2.58 -1.37 1.30; O 74: 0.40 -3.16 0.38; O 124: 1.57 1.74 -2.35; O 153: -1.84 2.45 1.36; O 143: -1.64 -0.09 2.95; O 127: -1.70 -2.46 -1.64; Ga 22: -0.03 2.59 -2.30; O 125: -0.49 -0.15 -3.48; Zn 65: -2.60 -1.47 1.97; Zn 61: 1.75 -0.18 -3.14; O 128: 1.03 0.97 3.36; Ga 25: -1.30 -3.53 -0.14; O 160: 3.75 0.67 -0.44; Zn 42: -3.53 1.45 0.96", "about_this_form": ["This form is a minimum in r²SCAN, but not in HSE06. Relaxing it in HSE06 in our DFT code led to another structure, with a move of 0.5 Å. All values here, HSE06's included, are at r²SCAN's structure."], "nuclei": [{"nucleus": "¹⁷O of atom 143", "is": "the most changed O within 4 Å", "neighbours_(and_how_many_O_each_metal_has)": "Zn at 1.95 Å (5 O), Zn at 1.96 Å (4 O), Zn at 2.07 Å (4 O), In at 2.20 Å (4 O)", "from_the_defect_Å": 3.38, "in_the_perfect_film": "Zn at 1.95 Å (5 O), Zn at 1.99 Å (4 O), In at 2.10 Å (5 O), Zn at 2.12 Å (4 O)", "moved_from_there_Å": 0.03, "in_the_perfect_film_in_r²SCAN": {"C_Q_MHz": 1.17, "η": 0.64}, "C_Q_MHz": {"r²SCAN": -0.9, "LAK": 0.88, "HSE06": -0.9}, "η": {"r²SCAN": 0.89, "LAK": 0.91, "HSE06": 0.82}}, {"nucleus": "¹¹⁵In of atom 7", "is": "a metal with a share of the trapped electrons", "neighbours": "O at 2.20, 2.24, 2.27 and 2.33 Å; nearest metal Zn at 2.77 Å", "from_the_defect_Å": 1.72, "in_the_perfect_film": "O at 2.10, 2.11, 2.15, 2.17 and 2.19 Å; nearest metal Zn at 3.08 Å", "moved_from_there_Å": 0.41, "s_electrons_gained_in_r²SCAN": 0.14, "in_the_perfect_film_in_r²SCAN": {"C_Q_MHz": 180, "η": 0.65}, "C_Q_MHz": {"r²SCAN": 198, "LAK": 204, "HSE06": 211}, "η": {"r²SCAN": 0.84, "LAK": 0.92, "HSE06": 0.86}}], "other_atoms_within_4_Å": {"columns": "the atom (and its neighbours), its distance from the defect in Å, C_Q in MHz in the perfect film in r²SCAN, the same here in r²SCAN, LAK and HSE06, and η here in r²SCAN", "rows": ["Zn 50 (3 O, was 4 O) 1.66 14.8 8.1 6.9 7.4 0.58", "In 16 (5 O, was 6 O) 2.34 -189 -233 -231 -247 0.64", "O 158 (GaZn2) 2.79 4.16 4.68 4.36 4.88 0.68", "O 135 (InGaZn) 2.82 3.90 4.31 4.05 4.47 0.23", "O 157 (In3Zn) 2.89 -1.46 1.36 1.25 1.42 0.61", "Zn 63 (4 O) 2.97 24.6 36.6 37.3 37.2 0.18", "O 147 (In2Zn2) 3.17 -2.29 -2.25 -2.15 -2.39 0.47", "O 116 (In2Zn) 3.20 4.65 5.61 5.18 5.88 0.45", "O 74 (GaZn2) 3.21 5.12 4.89 4.53 5.07 0.45", "O 124 (GaZn2) 3.32 -3.35 3.04 2.81 3.18 0.62", "O 153 (In2GaZn) 3.35 2.15 -1.72 -1.67 -1.78 0.48", "O 127 (In2Ga) 3.40 3.29 3.31 3.06 3.50 0.72", "Ga 22 (4 O) 3.47 16.4 17.6 17.6 18.3 0.58", "O 125 (InGaZn2) 3.52 3.43 -3.57 -3.48 -3.74 0.90", "Zn 65 (5 O) 3.58 -26.0 -28.1 -28.6 -29.3 0.55", "Zn 61 (5 O) 3.60 14.8 9.4 9.6 9.8 0.65", "O 128 (In4) 3.65 -1.90 -2.47 -2.33 -2.62 0.13", "Ga 25 (4 O) 3.76 -8.8 -11.5 -11.6 -12.1 0.26", "O 160 (GaZn2) 3.84 4.83 4.35 4.05 4.52 0.79", "Zn 42 (4 O) 3.93 -5.7 -5.4 -5.4 -5.5 0.89"]}, "run_times": ["r²SCAN ground state, with core levels and field gradients, in VASP, 2 runs (161 to 162 atoms): 491 to 726 s each on 16 vCPUs (AMD EPYC, Intel Xeon).", "LAK ground state, with core levels and field gradients, in VASP (161 atoms): 582 s on 16 vCPUs (Intel Xeon).", "HSE06 ground state, with core levels and field gradients, in VASP (161 atoms): 2,576 s on 16 vCPUs (AMD EPYC)."]}